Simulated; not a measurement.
{"formula": "TaCrSi2", "space_group": "Pbam", "property": "orbital make-up of the electronic states", "method": {"name": "r²SCAN, with Löwdin's projections of the states", "program": "our DFT code", "known_error": "In our tests on 61 crystals, our DFT code and VASP agreed within 0.05 eV on a centre and 1 point on a share nine times in ten, but another choice of orbitals often changes a share by 10 to 60% of itself, and typically moves a centre by 0.1 eV, or by 0.3 for an early metal's d and 0.7 for a metal's p."}, "notes": ["Our DFT code projects the states on free atoms' orbitals, made orthogonal by Löwdin's method, and our own script averages over energy, so counts and shares are approximate.", "A shell's centre is the mean energy of the middle 80% of its filled states, over all its element's atoms, and its marks are the means around their 10% and 90% points. Its count includes its share of the bonds, so a formally empty shell has one too.", "Energies are from the Fermi level, and states are counted down to −17 eV. A shell may have gaps between its marks, so its centre is a mean and needn't be a level. Weight in a distant band can pull a mark far out, and the centre too.", "Densities of states are of both spins, and are converged to about 5%, except beside narrow peaks and in dips. Those at the Fermi level are averaged over about 0.1 eV, so beside a steep edge they take in its tail.", "The rest of the states lies in shells that aren't named, such as most elements' outer s, or in no orbital, as between the atoms. Most metals' empty p shells aren't projected on, so their neighbours' counts and shares take in part of that weight.", "These states are calculated without spin–orbit coupling, which would split Ta 5d.", "The remaining notes are on the crystal's structure and ground state.", "r²SCAN puts the magnetic metals Cr, Fe and Co too low in energy beside many of their compounds, so one that has been made can seem unstable, most of all where that element is among its competing phases.", "r²SCAN can give a metal moments that are too large, or that the real one lacks, and can choose the wrong order."], "structure": {"cell": {"a": 8.808, "b": 9.504, "c": 7.803}, "sites": [["Ta", "4g", 0.171, 0.1797, 0], ["Ta", "8i", 0.1701, 0.4551, 0.239], ["Cr", "4e", 0, 0, 0.2455], ["Cr", "8i", 0.0809, 0.7519, 0.2506], ["Si", "4g", 0.0378, 0.6219, 0], ["Si", "4g", 0.1261, 0.8951, 0], ["Si", "4h", 0.035, 0.622, 0.5], ["Si", "4h", 0.129, 0.9064, 0.5], ["Si", "8i", 0.172, 0.1833, 0.3489]], "relaxed_in": "r²SCAN", "starting_structure": "a calculated one from the Alexandria database"}, "values": {"filled_shells": {"Ta 5d": {"electrons_per_atom": 4.2, "centre_eV": -3.19, "lower_mark_eV": -7.3, "upper_mark_eV": -0.7}, "Cr 3d": {"electrons_per_atom": 5.4, "centre_eV": -2.38, "lower_mark_eV": -5.6, "upper_mark_eV": -0.5}, "Si 3p": {"electrons_per_atom": 2.8, "centre_eV": -4.45, "lower_mark_eV": -8.8, "upper_mark_eV": -1.8}}, "states_at_the_fermi_level_per_eV_per_atom": 0.55, "mean_states_per_eV_per_atom_in_ranges_from_the_fermi_level": {"−1.5 to 0 eV": 0.52, "−0.3 to 0 eV": 0.51, "0 to 0.3 eV": 0.6, "0 to 1.5 eV": 0.67}, "shares_at_the_fermi_level_percent": {"Cr 3d": 50, "Ta 5d": 33, "Si 3p": 10, "the rest": 7}, "states_at_the_fermi_level_per_eV_per_atom_of_its_element": {"Ta 5d": 0.72, "Cr 3d": 1.1, "Si 3p": 0.11}}, "ground_state": {"method": "r²SCAN", "program": "our DFT code", "energy_above_hull_meV_per_atom": 59, "magnetic_order": "antiferromagnetic"}, "notes_on_the_results": {"notes": ["Within 1.5 eV of the Fermi level the density of states, per eV and atom and averaged over about 0.1 eV, is highest (0.76) at +1.45 eV. Within 1.5 eV of the Fermi level it is lowest (0.45) at −0.90 eV."]}, "run_times": {"this_property": ["Our DFT code, r²SCAN single point with density of states (96 atoms, 48 k-points, 280-point k-mesh for the density of states, spin-polarised): 29 min on 16 vCPUs (Intel Xeon)."]}}